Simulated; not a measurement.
{"formula": "Pr2Zr2O5Se2", "space_group": "I4/mmm", "property": "refractive index and optical absorption", "method": {"name": "r²SCAN by independent particles, moved to HSE06's gap, without excitons, local fields, phonons or spin–orbit coupling", "program": "our DFT code", "known_error": "We have no test with 4f electrons held in the core, and in our tests on 54 other crystals with direct gaps over 1.2 eV, it missed the refractive index measured below the gap by 3% on average."}, "notes": ["The 4f electrons of Pr are held in the core, so every transition from or to them is missing, and the real crystal can absorb light below these onsets.", "The onsets share the error of HSE06's gap. In our tests on six semiconductors with 4f electrons in the core, HSE06's gap was narrower than the measured one, mostly an edge of absorption, by 0.35 eV on average and by up to 0.6.", "The remaining notes are on the crystal's structure and ground state.", "Pr is calculated as trivalent, with its 4f electrons held in the core, so their moment and levels are left out. Its PAW file is pslibrary's, regenerated with an added f projector that was set by agreement with VASP.", "Pr's filled 4f level can really lie above the anions' bands, and narrow the gap greatly.", "The gap in r²SCAN is usually too narrow, unless a real 4f level lies inside it."], "values": {"refractive_index_at_long_wavelengths": 2.29, "electronic_permittivity": 5.24, "refractive_index_at_589_nm": 2.39, "refractive_index_at_589_nm_by_polarisation": {"across c": 2.4, "along c": 2.37}, "birefringence_at_long_wavelengths": 0.019, "birefringence_at_589_nm": 0.03, "abbe_number": 17, "onset_of_direct_absorption_at_1_per_μm_eV": 3.35, "onset_above_band_gap_eV": 0.56, "onset_of_direct_absorption_at_10_per_μm_eV": 4.46, "direct_absorption_at_589_nm_per_μm": 0, "efficiency_of_an_ideal_solar_cell_0.5_μm_thick_by_direct_absorption_percent": 4.6}, "structure": {"cell": {"a": 4.05, "c": 24.829}, "sites": [["Pr", "4e", 0, 0, 0.3347], ["Zr", "4e", 0, 0, 0.0786], ["O", "2a", 0, 0, 0], ["O", "8g", 0, 0.5, 0.1004], ["Se", "4e", 0, 0, 0.2051]], "relaxed_in": "r²SCAN", "starting_structure": "a calculated one from the Alexandria database"}, "ground_state": {"method": "r²SCAN", "program": "our DFT code", "energy_above_hull_meV_per_atom": 7, "magnetic_order_without_4f_moments": "none"}, "notes_on_the_results": {"notes": ["Every transition is moved up by 0.58 eV, which makes the least direct gap 2.79 eV, as in HSE06. That is also its band gap.", "The transition across r²SCAN's least direct gap, at Γ, is weak: its Kane energy 2|p|²/m is 0.52 eV, as a mean over polarisations (0.79 across c and 0.00 along c). That is summed over the 2 transitions within about 0.03 eV of the lowest. The first transition at that point whose mean Kane energy is 1 eV or more lies 0.66 eV higher.", "Direct absorption that is under 1 per μm, but can still matter in a thick piece, begins at the least direct gap of 2.79 eV.", "Some polarisation reaches 1 per μm at 2.81 eV, and at 3.96 eV all of them do, a spread of 1.15 eV. By axis, it is first reached at 2.81 eV across c and 3.96 eV along c. In between, the strongest absorption falls back to 0.94 per μm, at 3.26 eV.", "Up to 10 eV, the mean ε₂, smoothed by 0.1 eV, has peaks of 8.8 at 5.8 eV and 10 at 7.1 eV.", "Sunlight (AM1.5G) offers 3.2 mA/cm² above the band gap of 2.79 eV, of which a film 500 nm thick on a mirror, with no reflection at its front, absorbs 2.0. With only the radiative loss of a perfect absorber with that gap, a film's efficiency would be 4.6%."]}, "run_times": {"this_property": ["Our DFT code, HSE06 single point with band energies (11 atoms, 49 k-points, bands at 1 k-point): 50 s on 16 vCPUs (Intel Xeon).", "Our DFT code, r²SCAN single point with independent-particle optics (11 atoms, 100 k-points, 50-point k-mesh for the optics, 115 bands, k·p interpolation between the k-points): 47 s on 4 vCPUs (Intel Xeon).", "Our DFT code, r²SCAN single point with independent-particle optics (11 atoms, 100 k-points, 1 k-point for the optics, 38 empty bands): 22 s on 4 vCPUs (Intel Xeon).", "Together these used 18 vCPU-minutes."]}}